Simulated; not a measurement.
{"formula": "YSbSe", "space_group": "I4/mmm", "property": "relaxed structure and formation energy", "method": {"name": "r²SCAN+rVV10", "program": "dft"}, "notes": ["A learned potential took the relaxation's first steps, and DFT finished it. No distortion of lower symmetry was looked for, except any that an order of spins or orbitals brings, so the crystal may be unstable against one.", "The values with spin–orbit coupling rest on a further run, with no atom moved. All the others leave it out.", "The hull is built from a list of measured and predicted phases of these elements, in the same method. Most of those were relaxed by a learned potential and then loosely by DFT, which in a few left the potential's cell as it was.", "In our tests the cohesive energies of 22 transition metals missed by 0.4 eV per atom on average, and a compound carries its elements' errors in proportion.", "The states at the Fermi level are averaged over about 0.1 eV.", "The formation energy is relative to hcp Y (ferromagnetic in r²SCAN+rVV10, unlike the real metal; the moments lower that metal by about 40 meV per Y atom), rhombohedral Sb and trigonal Se."], "values": {"formation_energy_eV_per_atom": -1.538, "energy_above_hull_meV_per_atom": 16, "cohesive_energy_eV_per_atom": 4.82, "band_gap_eV": 0.0, "states_at_fermi_level_per_eV_per_atom": 0.08, "unenhanced_sommerfeld_coefficient_mJ_per_K2_per_mol_of_atoms": 0.18, "density_g_per_cm3": 6.37, "volume_Å3_per_atom": 25.18, "magnetic_order": "none", "formation_energy_with_spin_orbit_eV_per_atom": -1.538, "band_gap_with_spin_orbit_eV": 0.0, "states_at_fermi_level_with_spin_orbit_per_eV_per_atom": 0.08, "dimensions_of_bonding": 3, "is_polar": false, "nearest_neighbours_Å": {"Sb–Sb": 2.91, "Y–Se": 2.91}, "neighbours": {"Y": "5 Se (1 at 2.91 and 4 at 2.99 Å) and 4 Sb at 3.36 Å", "Sb": "4 Sb at 2.91 Å and 4 Y at 3.36 Å", "Se": "5 Y (1 at 2.91 and 4 at 2.99 Å) [SeY₅ square pyramid]"}, "lowest_mixture_of_other_formulas": [{"formula": "Y2Se3", "space_group": "Fddd", "share_of_atoms": 0.556, "formation_energy_eV_per_atom": -2.192, "structure_is_from": "the Materials Project"}, {"formula": "YSb", "space_group": "Fm-3m", "share_of_atoms": 0.222, "formation_energy_eV_per_atom": -1.405, "structure_is_from": "the Materials Project"}, {"formula": "Sb", "share_of_atoms": 0.222}], "energy_above_that_mixture_meV_per_atom": -9}, "structure": {"cell": {"a": 4.119, "c": 17.811}, "sites": [["Y", "4e", 0, 0, 0.1493], ["Sb", "4c", 0, 0.5, 0], ["Se", "4e", 0, 0, 0.3125]], "relaxed_in": "r²SCAN+rVV10", "before_relaxation": {"source": "a calculated one from the Alexandria database", "space_group": "I4/mmm", "cell": {"a": 4.151, "c": 17.963}, "sites": [["Y", "4e", 0, 0, 0.1494], ["Sb", "4c", 0, 0.5, 0], ["Se", "4e", 0, 0, 0.3124]]}}, "notes_on_the_results": {"notes": ["Through its 5 Se, Y shares edges with 8 Y, and corners with 4 Y (Y–Se–Y 154°). That count leaves out Sb.", "The crystal lies 16 meV per atom above another structure of this formula, one built by analogy with a form of NdSbSe, in space group P4/nmm. That structure has a formation energy of −1.555 eV per atom and 25.0 Å³ per atom, and is listed with 6 atoms in its primitive cell. On its own mesh of k-points, that structure's gap is zero in r²SCAN+rVV10.", "No moments survive from a start with parallel spins.", "It has no gap, as the valence and conduction bands overlap, by at least 0.30 eV.", "With spin–orbit coupling it has no gap, as the valence and conduction bands overlap by at least 0.18 eV. Without it there is none, as they overlap by at least 0.30 eV. The two overlaps come from different k-points, so a change in them needn't all be the coupling's."], "on_the_method": {"known_error": "On compounds with a large volume per atom in our tests, it missed measured formation enthalpies by 0.06 eV per atom and volumes by 1.7% on average. Its competing phases and elements may have used any of our builds. Put on one zero, their energies agreed within 0.13 meV per atom in nine of ten, but about one magnetic run in fifty ended in another state."}}, "run_times": {"relaxation_and_ground_state": ["The learned potential PET-MAD, first guess at the structure, which DFT may not use (6 atoms): 16 s on 4 vCPUs (Intel Xeon).", "r²SCAN+rVV10 single point, 6 runs (6 atoms): from 4 s (72 k-points, light settings) to 12 s (243 k-points) on 4 vCPUs (Intel Xeon), summing to 52 s.", "r²SCAN+rVV10 relaxation (6 atoms, 147 k-points, 6 steps): 8 s on 4 vCPUs (AMD EPYC).", "r²SCAN+rVV10 relaxation (6 atoms, 576 k-points, 4 steps): 15 s on 16 vCPUs (Intel Xeon).", "r²SCAN+rVV10 single point with band energies, 3 runs (6 atoms, 144 k-points): from 12 s (bands at 89 k-points) to 14 s (bands at 75 k-points) on 4 vCPUs (Intel Xeon), summing to 39 s.", "r²SCAN+rVV10 single point with band energies (6 atoms, 144 k-points, bands at 463 k-points): 15 s on 16 vCPUs (Intel Xeon).", "r²SCAN+rVV10 single point with density of states (6 atoms, 147 k-points, 1,176-point k-mesh for the density of states): 16 s on 4 vCPUs (Intel Xeon).", "r²SCAN+rVV10+SOC single point with density of states (6 atoms, 147 k-points, 1,176-point k-mesh for the density of states): 53 s on 16 vCPUs (Intel Xeon).", "r²SCAN+rVV10+SOC single point with band energies (6 atoms, 147 k-points, bands at 10 k-points): 5 s on 16 vCPUs (Intel Xeon).", "Together these used 32 vCPU-minutes."]}}